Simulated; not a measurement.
{"formula": "KMgNpCl6", "space_group": "P-31c", "property": "effective masses", "method": {"name": "r²SCAN+rVV10 without spin–orbit coupling or phonons, as the bare bands' conductivity masses, averaged over each edge's carriers at 300 K", "program": "The DFT code and BoltzTraP2 26.3.1"}, "notes": ["A carrier's mass is the harmonic mean over directions.", "The distance to the next band is the least at one k-point, among the states within 0.1 eV of the edge.", "A density-of-states mass is that of one band with both spins which would hold as many carriers.", "Spin–orbit coupling splits a degenerate valence top, and can make the holes' density-of-states mass lighter.", "The moments are held in their order, which a real crystal may have lost at 300 K. Another order, even of nearly the same energy, can halve or double a heavy mass.", "Values are capped at 50 mₑ. A heavier mass is only rough, and the interpolation's noise can make it far too light.", "In reality an actinide's 5f bands are much changed by spin–orbit coupling and by correlation, which are left out, so the figures for any edge that is made of them are only a rough guide.", "The remaining notes are on the crystal's structure and ground state.", "A partly filled 5f shell has several states in r²SCAN, and a calculation can end in one that is up to 0.1 eV per atom above the lowest, with another gap and another ranking of the magnetic orders.", "The ground state's moments on neptunium are the spins alone, without the orbital moments that spin–orbit coupling brings. The real moments on neptunium, and their order, may be quite different, or they may vanish.", "r²SCAN puts the filled 5f levels of neptunium too high and the empty ones too low, so the real gap may be much wider than r²SCAN's, as it was by 1.5 to 2 eV in our tests of three dioxides.", "With spin–orbit coupling a gap in r²SCAN+rVV10 is usually too narrow, so it needn't be nearer the real one than the gap without.", "r²SCAN+rVV10 can choose the wrong magnetic order, or give one to a crystal that really has none."], "caution": "Some of these results are doubtful; see the notes after them.", "structure": {"cell": {"a": 6.902, "c": 12.786}, "sites": [["K", "2b", 0, 0, 0], ["Mg", "2c", "1/3", "2/3", 0.25], ["Np", "2d", "2/3", "1/3", 0.25], ["Cl", "12i", 0.0269, 0.3807, 0.1369]], "relaxed_in": "r²SCAN+rVV10", "starting_structure": "a calculated one from the Alexandria database"}, "values": {"electron_mass_mₑ": "over 50", "electron_masses_by_direction_mₑ": {"in the ab plane": "over 50", "along c": "over 50"}, "electron_density_of_states_mass_mₑ": 24, "effective_density_of_conduction_states_at_300_K_per_cm3": 2.9e+21, "conduction_bottom_at": "H", "distance_to_the_next_conduction_band_of_its_spin_eV": 0.0, "distance_to_the_conduction_bottom_of_the_other_spin_eV": 0.84, "hole_mass_mₑ": "over 50", "hole_masses_by_direction_mₑ": {"in the ab plane": "over 50", "along c": "over 50"}, "hole_density_of_states_mass_mₑ": 23, "effective_density_of_valence_states_at_300_K_per_cm3": 2.7e+21, "valence_top_at": "Γ", "distance_to_the_next_valence_band_of_its_spin_eV": 0.0, "distance_to_the_valence_top_of_the_other_spin_eV": 2.74}, "ground_state": {"method": "r²SCAN+rVV10", "program": "dft", "energy_above_hull_meV_per_atom": 71, "magnetic_order": "ferromagnetic", "kind_of_order_is_decided_in_this_method": false}, "notes_on_the_results": {"notes": ["Electrons, whose edge lies at H: 84 mₑ in the ab plane and 2000 along c, with a harmonic mean of 120. Their density-of-states mass, that of one band with both spins which would hold as many carriers as all their valleys do, is 23.9 mₑ. Two bands of one spin meet at the edge, to within 5 meV. The other spin's edge lies about 0.84 eV higher.", "Holes, whose edge lies at Γ: 60 mₑ in the ab plane and 670 along c, with a harmonic mean of 86. Their density-of-states mass, that of one band with both spins which would hold as many carriers as all their valleys do, is 22.8 mₑ. Two bands of one spin meet at the edge, to within 5 meV. The other spin's edge lies about 2.74 eV lower.", "The gap of these bands, 2.00 eV, is well under HSE06's, 3.94, so their edges may be other states than the real ones, or have other shapes.", "The remaining notes are on the crystal's structure and ground state.", "The magnetic order is undecided, since the lowest states are too close to rank with confidence."], "on_the_method": {"known_error": "We have no test on magnets or on bands as narrow as its electrons' and holes', whose masses depend strongly on the functional, and whose real carriers often hop as small polarons."}}, "run_times": {"this_property": ["r²SCAN+rVV10 single point with band energies, 5 runs (18 atoms, 75 k-points, spin-polarised): from 55 s (bands at 40 k-points) to 3.1 min (bands at 320 k-points) on 16 vCPUs (Intel Xeon), summing to 8.9 min.", "BoltzTraP2, band interpolation and Boltzmann transport (18 atoms, 14 bands, 24 irreducible k-points): 4 s on 4 vCPUs (AMD EPYC).", "Together these used 2.4 vCPU-hours."]}}